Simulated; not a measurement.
{"formula": "Ni3AsS", "space_group": "Pmc2_1", "property": "electric field gradients and quadrupole couplings", "method": {"name": "r²SCAN", "program": "our DFT code", "known_error": "In our tests on 74 crystals, 83 quadrupole couplings of various elements lay typically 10% from the measured ones, and within 25% four times in five, though small ones can be far off."}, "notes": ["The gradients are for atoms at rest. Vzz is the tensor's principal value of largest size. A coupling is the size of eQVzz/h, for the isotope's tabulated quadrupole moment Q (Stone, IAEA, INDC(NDS)-0833, 2021). A site's number counts its element's sites in the structure's order."], "caution": "Some of these results are doubtful; see the notes after them.", "structure": {"cell": {"a": 3.645, "b": 6.471, "c": 5.835}, "sites": [["Ni", "2a", 0, 0.0876, 0], ["Ni", "2a", 0, 0.3178, 0.4043], ["Ni", "2b", 0.5, 0.1955, 0.672], ["As", "2b", 0.5, 0.1469, 0.2652], ["S", "2a", 0, 0.3646, 0.7763]], "relaxed_in": "r²SCAN", "starting_structure": "a calculated one from the Alexandria database"}, "values": {"sites": {"Ni1": {"Vzz_1e21_V_per_m2": 1.35, "asymmetry": 0.9, "isotope": "61Ni", "quadrupole_coupling_size_MHz": 5.3, "highest_NQR_line_MHz": 2.99}, "Ni2": {"Vzz_1e21_V_per_m2": -3.99, "asymmetry": 0.95, "isotope": "61Ni", "quadrupole_coupling_size_MHz": 15.6, "highest_NQR_line_MHz": 8.91}, "Ni3": {"Vzz_1e21_V_per_m2": -1.99, "asymmetry": 0.62, "isotope": "61Ni", "quadrupole_coupling_size_MHz": 7.78, "highest_NQR_line_MHz": 4.13}, "As": {"Vzz_1e21_V_per_m2": 10.7, "asymmetry": 0.18, "Vzz_axis": "at 71° to its shortest bond (to Ni)", "isotope": "75As", "quadrupole_coupling_size_MHz": 80.2, "highest_NQR_line_MHz": 40.3}, "S": {"Vzz_1e21_V_per_m2": -1.84, "asymmetry": 0.11, "isotope": "33S", "quadrupole_coupling_size_MHz": 3.09, "highest_NQR_line_MHz": 1.55}}}, "ground_state": {"method": "r²SCAN", "program": "our DFT code", "energy_above_hull_meV_per_atom": 42, "magnetic_order": "none"}, "notes_on_the_results": {"notes": ["By Löwdin's projections, As's p orbital along the axis of Vzz holds 1.20 electrons, and the two across it 1.30 each on average. These counts move charge from anions to cations, so they compare only between sites with like neighbours, and to about 0.03 electron. In our tests an imbalance of under 0.2 electron followed the gradient poorly.", "The gradient at Ni1, Ni2 and Ni3 is less sure than the known error says. In our repeats of gradients over 0.3 × 10²¹ V/m² that passed our other checks, our DFT code's and VASP's sizes differed by over a quarter at 17 of 48 sites of Ni and 12 of 44 of Ir, against 4% of all others.", "At Ni1, Ni2, Ni3 and S, a coarser mesh of k-points may change the gradient by up to a quarter, or by 0.04 × 10²¹ V/m² where it is small.", "Where the asymmetry is near 1, Vzz's sign and axis say little."]}, "run_times": {"this_property": ["Our DFT code, r²SCAN single point with electric field gradients, 2 runs (10 atoms): 32 s (1,344 k-points) and 50 s (2,904 k-points) on 16 vCPUs (AMD EPYC).", "Our DFT code, r²SCAN single point (10 atoms, 660 k-points): 82 s on 4 vCPUs (AMD EPYC).", "Together these used 27 vCPU-minutes."]}}